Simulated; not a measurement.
{"fragment": "SiCH3", "formula": "SiCH3", "covered_by": "C*, 15 in the cell, or 9.8 a nm²", "face": "NbSi₂(10-12)", "about": "Part of a network of reactions for the thermal atomic layer deposition of NbSi2 on itself. The slab was cut from the crystal at rev-vdW-DF2's lattice (a = 4.810, c = 6.607 Å), and is 7.6 Å thick, with its lowest 52% of atoms held and Si outermost. In rev-vdW-DF2 it had the lowest surface energy, by only 1 to 3%, of 24 endings of 6 low-index faces that aren't polar, each in its smallest cell, at chemical potentials midway between those of the film's equilibria with its two neighbouring solids. In rev-vdW-DF2's tests of this slab with Cl, CO and an adatom, a finer k-mesh than the energies' moved an energy of adsorption by up to 0.006 eV (0.5%), a wider cell (where the site was the same) by 0.01 eV (1.0%), and more held layers by 0.03 eV (2.5%), where the percentages are of those energies' mean size.", "method": "Plane-wave PAW DFT in our DFT code. rev-vdW-DF2 made the structures and vibrations, from starts that learned potentials proposed, and r²SCAN+rVV10, optB88-vdW and RPBE are single points on those structures. optB88-vdW is close kin to rev-vdW-DF2, so their agreement shows little. RPBE has no dispersion, so it binds large fragments too weakly, to the slab and to each other. A star marks what is adsorbed. Energies are electronic, with no zero-point energy unless they say so. PET-MAD ran with D3 dispersion. The slab is Nb27Si60, with its lowest 45 atoms held, in a cell of 1.53 nm² by 25 Å, with a dipole correction. Its k-mesh is 2×2 shifted for structures and 3×3 shifted for energies, which are extrapolated from a Gaussian smearing of 0.2 eV. Each energy had a search for lower electronic states. rev-vdW-DF2's also tested for a magnet, and the other methods have spin only where it found one. In a bond or a structure the slab's atoms are marked (s) and the layer's (l), and z is from the slab's highest atom under the layer alone. Atoms count as bonded within 1.22 times the sum of their covalent radii plus 0.1 Å, and hollows of different stacking aren't told apart. Wavenumbers are with the slab held still, so by the reduced mass the stretch of a bond to one of its atoms is too low, by up to about half where that atom is much the lighter. The layer is held still too, so the stretch of a heavy atom's bond to one of its light atoms can be several times too low. The layer's copies are spectators, and whatever the equation names is added to them. Every structure has that same count, which stay whole on the slab but are arranged anew, and its energy is taken against the layer alone, as its own search arranged it, which needn't be the lowest way. What is added can squeeze the spectators into the rest of a small cell, which can cost more than on a wide face at this coverage. Only a metal atom that is added, bare or in a complex, may bond to spectators, and not if one of its ligands is their like. Any other bond to one counts as another species, and so as another step. Whether such a layer would form, or last at a process's temperature, isn't tested here.", "the_layer_alone_in_rev-vdW-DF2": {"copies_by_their_bonds": {"C to 2 Nb and 1 Si": 4, "C to 1 Nb and 2 Si": 3, "C to 2 Nb and 3 Si": 3, "C to 1 Nb and 3 Si": 2, "C to 2 Nb and 2 Si": 1, "C to 1 Nb and 4 Si": 1, "C to 3 Nb and 2 Si": 1}, "copies_under_a_slab_atom": 10, "it_rebuilds_the_face": "It moves atoms of the slab by up to about 1.7 Å."}, "known_errors": ["Against 9 binding energies of H, O and small molecules on Ru, Rh and Ir, derived from measurements, the mean absolute error was 0.33 eV (29% of the mean size) in rev-vdW-DF2, 0.49 (43%) in r²SCAN+rVV10, 0.33 (29%) in optB88-vdW and 0.29 (25%) in RPBE. In rev-vdW-DF2, all of them were too strong. RPBE's error is mostly that of NH₃ and two alkanes, which it binds too weakly or not at all. In rev-vdW-DF2, 7 differences between them of over 0.2 eV (0.61 on average) were 25% off, and 100% had the right sign. So rev-vdW-DF2 missed our pass mark (0.2 eV and 25%, with differences under 50% off and 85% right in sign). Trends between faces are barely tested. No measured case had a halogen, a precursor or a large ligand, or was on Mo or a compound.", "That check is of clean faces. Among spectators only two values were checked, water's binding among O on Ru and CO's barrier to burning among O on Rh (with 0.44 of a layer, against the measured 0.5), and the mean absolute error was 0.18 eV (20% of the mean size) in rev-vdW-DF2, 0.33 (37%) in r²SCAN+rVV10, 0.18 (21%) in optB88-vdW and 0.27 (30%) in RPBE. These are too few for a pass.", "A lower arrangement may exist. A fragment that is no step's reactant has seldom had such a start.", "Of 161 random states and tops on covered faces, a search twice as long from another seed found one lower by over 0.1 eV for 29 (18%), by 1.12 eV at most, and only a higher one for 25. It found one for 1 of the 2 that had none.", "In 14 random cases with no spin in the narrower cells, VASP's r²SCAN+rVV10 gave the saddles' heights over their two ends within 0.008 eV of this program's on average (1.0% of their mean size), and 0.04 eV at worst."], "search": "The learned potential PET-MAD relaxed 118 starts, and then 96 changes to the lowest. Some were set aside, as two spectators came within bonding distance (78 starts); it bonded to a spectator (25 starts); one of the slab's atoms left its site (2 starts). Another learned potential relaxed the lowest again. DFT relaxed 3 of the proposed structures.", "reaction": "CH4(g) + SiH4(g) → SiCH3* + 2.5 H2(g)", "its_energy_eV": {"covered": {"r²SCAN+rVV10": 0.81, "RPBE": 1.07, "signs": "agree"}, "clean": {"rev-vdW-DF2": -0.65, "r²SCAN+rVV10": -0.62, "optB88-vdW": -0.49, "RPBE": -0.13}}, "rise_from_the_clean_face_eV": {"r²SCAN+rVV10": 1.43, "optB88-vdW": 1.28, "RPBE": 1.2, "signs": "agree"}, "in_rev-vdW-DF2": {"bonded": "Si to 3 Si", "bonded_on_the_clean_face": "Si to 2 Nb and 2 Si", "bonds_to_the_slab_Å": {"Si5–Si(s)": [2.29, 2.34, 2.41]}, "own_bonds_Å": {"C1–H2": 1.1, "C1–H3": 1.1, "C1–H4": 1.1, "C1–Si5": 1.88}, "bader_charge_e": 0.23, "bader_charges_e": {"C1": -0.72, "H2": 0.04, "H3": 0.04, "H4": 0.04, "Si5": 0.83}, "work_function_eV": {"the_layer_alone": 4.75, "with_it": 4.33}, "wavenumbers_cm-1": "80 88 114 251 275 308 710 752 762 1225 1397 1401 2946 3031 3034", "to_the_nearest_spectators_Å": ["Si5–C(l) 3.06", "Si5–C(l) 3.32", "Si5–C(l) 3.87"], "structure_Å": "C1 0.00 0.00 2.75; H2 0.91 0.28 3.30; H3 -0.80 0.71 3.01; H4 -0.31 -1.01 3.06; Si5 0.32 0.04 0.90; Si(s) 1.76 -1.09 -0.48; Si(s) -1.13 -0.83 -0.81; Si(s) 1.00 1.63 -0.68; C(l) 1.53 0.17 -1.90; C(l) -0.59 2.55 -1.08; C(l) 3.12 -2.33 -0.33"}, "doubts": ["Some of these results are doubtful; see the notes after them."], "notes_on_the_results": {"doubts": ["SiCH3*, with the layer, moves an atom of the slab by about 1.87 Å, so it doesn't simply lie on the face as that was cut.", "The layer itself may not last. In rev-vdW-DF2 a structure of it in which one of the slab's atoms left its site lay 2.50 eV lower, and was set aside."]}, "run_times": ["a search for a fragment's layers with the learned potential PET-MAD (105 atoms): 4,104 s on 16 vCPUs (AMD EPYC).", "anneals by molecular dynamics, and relaxations with a learned potential, and not DFT (102 atoms): 123 s on one shared H100.", "relaxations with a learned potential, and not DFT, 2 runs (102 to 107 atoms): 1 to 2 s each on one shared H100.", "rev-vdW-DF2 relaxation of a slab in our DFT code, 6 runs (102 to 107 atoms): 129 to 377 s each on 16 vCPUs (AMD EPYC, Intel Xeon).", "rev-vdW-DF2 single point on a slab in our DFT code, with a search for lower electronic states, 6 runs (102 to 107 atoms): 30 to 518 s each on 16 vCPUs (AMD EPYC, Intel Xeon).", "a search for a fragment's poses with the learned potential PET-MAD (92 atoms): 267 s on 16 vCPUs (Intel Xeon).", "a search for a fragment's poses among spectators with the learned potential PET-MAD (107 atoms): 1,016 s on 16 vCPUs (AMD EPYC).", "r²SCAN+rVV10 single point on a slab in our DFT code, with a search for lower electronic states, 3 runs (102 to 107 atoms): 138 to 323 s each on 16 vCPUs (AMD EPYC, Intel Xeon).", "optB88-vdW single point on a slab in our DFT code, with a search for lower electronic states, 3 runs (102 to 107 atoms): 70 to 165 s each on 16 vCPUs (AMD EPYC, Intel Xeon).", "RPBE single point on a slab in our DFT code, with a search for lower electronic states, 3 runs (102 to 107 atoms): 74 to 182 s each on 16 vCPUs (Intel Xeon).", "rev-vdW-DF2 force constants of an adsorbate by finite differences in our DFT code (107 atoms): 1,381 s on 16 vCPUs (Intel Xeon)."]}